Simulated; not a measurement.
{"formula": "V2CrNi9", "space_group": "P4/mmm", "property": "magnetic ground state among collinear orders", "method": {"name": "r²SCAN", "program": "dft", "known_error": "On metals of V to Ni other than oxides and halides in our tests, it told rightly whether a magnet has a net moment or is an antiferromagnet in 82 of 96, made strong magnets' net moments 14% too large on average, and gave moments to 13 of 22 that have no magnetic order. Its competing phases and elements may have used any of our builds. Put on one zero, their energies agreed within 0.13 meV per atom in nine of ten, but about one magnetic run in fifty ended in another state."}, "notes": ["The moments are spins alone, and a site's is that within a sphere whose radius is about 0.4 of its atom's shortest bond.", "A label such as Ni1 counts that element's sites, in the structure's order.", "The polarisation is averaged over about 0.1 eV.", "Moments that are too large can reverse the polarisation's sign, as they do in iron.", "r²SCAN puts the magnetic metals Cr, Fe and Co too low in energy beside many of their compounds, so one that has been made can seem unstable, most of all where that element is among its competing phases.", "In our tests r²SCAN made most magnetic metals' net moments too large, a few by over half. A weak moment can be several times too large, and even a large one may not be real."], "caution": "Some of these results are doubtful; see the notes after them.", "structure": {"cell": {"a": 3.535, "c": 10.553}, "sites": [["V", "2g", 0, 0, 0.3296], ["Cr", "1a", 0, 0, 0], ["Ni", "1c", 0.5, 0.5, 0], ["Ni", "2e", 0, 0.5, 0.5], ["Ni", "2h", 0.5, 0.5, 0.3369], ["Ni", "4i", 0, 0.5, 0.1729]], "relaxed_in": "r²SCAN", "starting_structure": "a calculated one from the Alexandria database"}, "values": {"magnetic_order": "ferromagnetic", "kind_of_order_is_decided_in_this_method": true, "net_moment_μB_per_formula_unit": 4.3, "magnetisation_T": 0.38, "site_moments_μB": {"V": 0.49, "Cr": 2.97, "Ni1": 0.05, "Ni2": -0.05}, "spin_polarisation_at_fermi_level_percent": 88, "list_of_orders": [{"order": "parallel spins", "energy_meV_per_magnetic_atom": 0}, {"order": "spins opposed in all of the Cr–Cr pairs at 3.53 Å and all at 10.55 Å", "energy_meV_per_magnetic_atom": 13.8}, {"order": "spins opposed in none of the Cr–Cr pairs at 3.53 Å and all at 10.55 Å", "energy_meV_per_magnetic_atom": 18.4}, {"order": "spins opposed in all of the Cr–Cr pairs at 3.53 Å and none at 10.55 Å", "energy_meV_per_magnetic_atom": 18.5}]}, "ground_state": {"method": "r²SCAN", "program": "dft", "energy_above_hull_meV_per_atom": 28}, "notes_on_the_results": {"notes": ["By their coarse meshes of k-points, the list's energies can be several meV off.", "This is the lowest state found from ten collinear starts. The list's distances and energies, per Cr, are from rougher runs with fewer k-points, on the structure relaxed from parallel spins. With the two compared states relaxed and with the full k-points, the best other state lies 12.8 meV per Cr higher. The list leaves out further states, from +19.8 up."]}}